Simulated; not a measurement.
{"material": "amorphous SiO₂/largely crystalline HfO₂ with an oxide layer of 75% Lu and 25% Ga", "family": "dipole layers between amorphous silica and largely crystalline hafnia", "design": {"dopant": "Ga", "codopant": "Lu", "share": 75}, "added_cations_1e14_per_cm2": {"Ga": 1.81, "Lu": 5.44}, "method": "Learned potentials made this structure. NEP89 quenched the two films, and PET-MAD relaxed them, and then, with every mass set to 25 u, melted the middle of the stack at 5000 K, held it at 3200 K for 4.5 ps, cooled it to 1400 K in 9 ps and then to 100 K, and relaxed it. r²SCAN at 500 eV (PAW, Γ point, dipole correction) then relaxed it for up to 12 steps, towards 0.12 eV/Å. Atoms tagged 0 stayed where the potentials put them, and those tagged 2 moved as one body. The undoped stacks' and crystalline oxides' values were calculated beforehand in the DFT code, with the same PAW files. A threshold shift is the vacuum step of a blank, which is the same stack with a layer of HfO₂, less this stack's.", "check_against_measurements": "This method missed its check: for six elements, differences between mean shifts were 0.32 V off, where 0.25 was allowed and predicting no change gives 0.44. That supports a large change's direction, and not its size. The other quantities are unchecked. No measured shift was compared for Ga. No measured shift was compared for Lu.", "limits": "There is no silicon channel, gate metal or fixed charge, and the layer was put at the interface by hand. The potentials have no explicit long-range electrostatics. PET-MAD's energies favour large dipoles more than r²SCAN's do, so it probably exaggerates differences between layers. The slab's free faces can set its gap. The melt's height is fixed by an assumed volume for each oxide, which the added thickness mostly repeats.", "note": "This is one small glass. Its step scatters from glass to glass by 0.6 to 1.2 V, depending on the layer, so only the mean of many is a prediction. A state's shares are as the DFT code divides it among the atoms, and another division would give other shares.", "zero_of_the_shifts": "The blank only adds HfO₂ to HfO₂, which should shift nothing, yet its vacuum step lies 0.26 ± 0.05 V from that of the stack with no layer, for an unknown cause. So the zero of these shifts is unsure by about that much, and those from the blank were mostly more negative than the measured ones. This layer's mean shift is negative from the blank and positive from the stack with no layer, so the calculation doesn't show which way it moves a threshold.", "threshold_shift_of_all_cells_V": {"mean": -0.138, "standard_error": 0.07, "cells": 128, "mean_from_the_stack_with_no_layer": 0.127}, "r2SCAN": {"vacuum_step_hafnia_less_silica_eV": -1.034, "slab_gap_eV": 3.613, "highest_filled_state_shares": {"O": 0.95, "Si": 0.0, "Hf": 0.04, "Lu": 0.0, "Ga": 0.0}, "lowest_empty_state_shares": {"O": 0.45, "Si": 0.0, "Hf": 0.55, "Lu": 0.0, "Ga": 0.0}, "threshold_shift_V": -0.965, "largest_force_left_eV_per_angstrom": 0.111, "dopants": {"Ga": {"effective_coordination_number": 3.96, "oxygen_bond_angstrom": 1.843, "share_of_its_oxygens_on_Si": 0.25, "share_of_its_oxygens_on_Hf": 0.5}, "Lu": {"effective_coordination_number": 5.02, "oxygen_bond_angstrom": 2.209, "share_of_its_oxygens_on_Si": 0.45, "share_of_its_oxygens_on_Hf": 0.62}}, "Si_O_Si_bridges": 42, "oxygens_on_one_Si": 12, "O_O_bonds": 0}, "HSE06_on_that_structure": {"vacuum_step_hafnia_less_silica_eV": -1.114, "slab_gap_eV": 4.653}, "structure_from_the_learned_potentials": {"cell_angstrom": [10.5, 10.5, 29.0], "elements": "O O O O Si O O Si O O O Si O O Si O O Si O O O O O O O O O O Si O Si O Si O O Si O Si O O O O Si O Si O O Si O O Si Si Si O O Si O O O O O Si Si O Si Si O Si Si Si O O O O O O O O O O O Hf Hf O Hf Hf O O O O O O O O O O O O O Hf O Hf O Hf O O O Hf O O O O Hf O O O O O Hf O Hf O Hf Hf Hf Hf Hf Hf Hf Hf O O O Hf Hf O O Hf O O O Hf O Hf Lu O Lu O O O O Lu O Ga Lu Lu O O O O O O Ga Lu", "tags": "10111101010011110011001101001001100010001001010101010111000000010100100111211111222121211122212122222212121112221111221211211111212212222222111211111111111111111111", "positions_angstrom": [[1.171, 1.969, 9.944], [8.316, 8.392, 5.481], [6.349, 5.238, 11.469], [1.123, 0.058, 12.237], [7.476, 2.421, 14.14], [9.664, 3.758, 9.984], [6.318, 6.711, 5.302], [4.814, 5.366, 11.111], [1.421, 1.264, 5.556], [6.642, 0.918, 10.227], [6.534, 1.057, 5.981], [5.37, 5.598, 5.994], [5.119, 9.232, 10.173], [4.316, 5.07, 9.595], [7.476, 8.782, 11.582], [0.816, 3.032, 12.137], [9.181, 1.003, 5.622], [1.27, 0.757, 8.853], [6.12, 8.507, 12.451], [7.986, 10.19, 12.148], [0.269, 9.429, 5.757], [5.67, 9.144, 5.789], [9.778, 5.607, 12.536], [3.367, 7.514, 9.025], [2.613, 5.385, 7.597], [8.344, 7.516, 12.145], [7.86, 4.992, 8.158], [8.038, 2.604, 7.339], [3.922, 4.486, 13.736], [3.978, 0.631, 5.757], [2.709, 4.539, 6.213], [9.314, 6.285, 9.993], [3.939, 8.156, 10.394], [3.137, 3.019, 6.51], [5.168, 0.045, 8.055], [8.206, 8.943, 8.381], [0.932, 9.906, 9.675], [0.126, 0.5, 6.14], [1.202, 4.577, 5.621], [2.591, 0.856, 7.926], [3.926, 4.314, 12.056], [9.595, 8.329, 7.803], [6.825, 8.054, 6.064], [2.549, 5.339, 14.096], [2.78, 1.459, 6.425], [4.036, 1.203, 10.319], [8.992, 4.563, 5.819], [9.68, 6.803, 11.48], [10.44, 6.802, 5.828], [7.026, 2.076, 12.595], [10.389, 5.257, 6.302], [1.218, 9.314, 11.149], [3.793, 6.082, 8.438], [0.331, 7.981, 11.45], [9.19, 1.605, 11.062], [7.696, 1.126, 11.463], [3.939, 5.173, 5.325], [8.042, 10.459, 7.816], [7.034, 8.044, 7.693], [0.086, 0.824, 7.752], [4.993, 6.322, 7.395], [9.786, 8.22, 6.187], [7.77, 4.099, 6.809], [7.907, 8.82, 9.982], [9.235, 4.966, 9.028], [5.204, 0.311, 9.673], [6.305, 4.276, 6.15], [5.329, 0.082, 6.432], [10.424, 2.623, 10.84], [7.97, 1.132, 6.704], [10.423, 5.112, 7.936], [2.785, 8.984, 11.095], [0.262, 6.238, 15.136], [6.899, 4.007, 19.194], [5.725, 7.041, 23.643], [5.305, 5.164, 14.238], [8.884, 5.667, 17.551], [4.246, 7.189, 20.082], [10.444, 0.742, 17.218], [6.137, 2.372, 15.12], [8.488, 1.789, 21.881], [1.768, 8.786, 23.27], [4.354, 0.037, 22.17], [4.638, 1.967, 17.343], [9.601, 3.539, 22.17], [5.903, 8.617, 19.529], [5.766, 5.284, 21.687], [5.233, 10.087, 15.204], [8.561, 1.373, 14.697], [9.541, 6.964, 20.074], [8.167, 7.035, 23.696], [2.915, 0.037, 23.694], [3.239, 5.288, 21.882], [4.586, 10.422, 19.926], [0.474, 7.039, 23.642], [3.801, 3.615, 20.015], [5.725, 3.537, 23.645], [0.517, 8.785, 21.685], [2.915, 3.537, 23.698], [1.767, 5.287, 23.27], [8.166, 0.036, 23.694], [7.02, 8.786, 23.271], [3.853, 0.483, 13.234], [1.768, 1.785, 23.27], [4.919, 7.945, 17.778], [0.516, 5.288, 21.684], [9.69, 0.127, 20.064], [9.559, 8.811, 19.302], [2.641, 8.576, 13.52], [3.238, 1.788, 21.881], [8.49, 8.786, 21.881], [8.487, 5.288, 21.88], [9.268, 6.968, 16.193], [7.614, 9.223, 18.948], [0.328, 3.108, 15.466], [4.27, 7.466, 14.926], [8.166, 3.538, 23.697], [5.766, 1.779, 21.688], [2.085, 7.234, 14.889], [0.515, 1.778, 21.686], [2.784, 7.715, 18.695], [2.32, 7.783, 16.763], [7.018, 1.785, 23.272], [5.568, 6.781, 16.216], [1.173, 9.758, 16.914], [8.394, 5.341, 19.432], [1.75, 4.301, 20.014], [4.263, 1.305, 15.262], [4.353, 3.538, 22.174], [3.556, 1.416, 18.959], [2.915, 7.036, 23.695], [5.766, 8.785, 21.687], [1.153, 8.778, 18.907], [9.604, 0.038, 22.168], [7.018, 5.287, 23.272], [3.238, 8.787, 21.88], [0.475, 3.539, 23.64], [4.353, 7.039, 22.171], [5.726, 0.038, 23.643], [0.474, 0.037, 23.642], [2.182, 5.815, 18.899], [4.63, 9.111, 13.638], [6.834, 6.706, 19.527], [9.604, 7.038, 22.168], [2.949, 1.943, 11.92], [0.657, 8.92, 15.034], [10.043, 1.903, 19.023], [5.368, 5.09, 17.188], [1.686, 2.531, 19.055], [8.512, 2.506, 17.51], [7.411, 6.913, 15.33], [7.305, 5.659, 13.27], [2.314, 0.454, 15.43], [1.625, 10.105, 13.946], [0.434, 4.336, 13.911], [6.519, 3.168, 17.196], [3.561, 2.93, 14.091], [8.102, 3.934, 14.159], [4.298, 6.911, 11.381], [2.74, 0.002, 17.959], [9.768, 8.52, 17.276], [9.939, 3.888, 19.959], [9.596, 1.989, 16.072], [5.201, 5.265, 19.412]]}, "structure_after_r2SCAN": {"cell_angstrom": [10.5, 10.5, 29.0], "elements": "O O O O Si O O Si O O O Si O O Si O O Si O O O O O O O O O O Si O Si O Si O O Si O Si O O O O Si O Si O O Si O O Si Si Si O O Si O O O O O Si Si O Si Si O Si Si Si O O O O O O O O O O O Hf Hf O Hf Hf O O O O O O O O O O O O O Hf O Hf O Hf O O O Hf O O O O Hf O O O O O Hf O Hf O Hf Hf Hf Hf Hf Hf Hf Hf O O O Hf Hf O O Hf O O O Hf O Hf Lu O Lu O O O O Lu O Ga Lu Lu O O O O O O Ga Lu", "tags": "10111101010011110011001101001001100010001001010101010111000000010100100111211111222121211122212122222212121112221111221211211111212212222222111211111111111111111111", "positions_angstrom": [[1.176, 1.978, 9.917], [8.316, 8.392, 5.481], [6.364, 5.227, 11.441], [1.131, 0.018, 12.228], [7.521, 2.322, 14.108], [9.665, 3.761, 9.985], [6.318, 6.711, 5.302], [4.826, 5.355, 11.095], [1.421, 1.264, 5.556], [6.667, 0.873, 10.211], [6.534, 1.057, 5.981], [5.37, 5.598, 5.994], [5.127, 9.208, 10.148], [4.326, 5.065, 9.582], [7.502, 8.765, 11.578], [0.814, 2.998, 12.117], [9.181, 1.003, 5.622], [1.27, 0.757, 8.853], [6.137, 8.52, 12.418], [8.06, 10.16, 12.126], [0.269, 9.429, 5.757], [5.67, 9.144, 5.789], [9.767, 5.562, 12.494], [3.356, 7.508, 9.017], [2.613, 5.385, 7.597], [8.353, 7.487, 12.139], [7.86, 4.992, 8.158], [8.038, 2.604, 7.339], [3.933, 4.386, 13.703], [3.978, 0.631, 5.757], [2.709, 4.539, 6.213], [9.312, 6.292, 9.974], [3.947, 8.142, 10.378], [3.137, 3.019, 6.51], [5.168, 0.045, 8.055], [8.206, 8.943, 8.381], [0.933, 9.902, 9.664], [0.126, 0.5, 6.14], [1.202, 4.577, 5.621], [2.591, 0.856, 7.926], [3.952, 4.295, 12.031], [9.595, 8.329, 7.803], [6.825, 8.054, 6.064], [2.55, 5.207, 14.073], [2.78, 1.459, 6.425], [4.054, 1.177, 10.322], [8.992, 4.563, 5.819], [9.686, 6.784, 11.463], [10.44, 6.802, 5.828], [7.063, 2.037, 12.554], [10.389, 5.257, 6.302], [1.223, 9.291, 11.129], [3.793, 6.082, 8.438], [0.341, 7.953, 11.431], [9.214, 1.569, 10.998], [7.733, 1.084, 11.431], [3.939, 5.173, 5.325], [8.042, 10.459, 7.816], [7.034, 8.044, 7.693], [0.086, 0.824, 7.752], [4.993, 6.322, 7.395], [9.786, 8.22, 6.187], [7.77, 4.099, 6.809], [7.924, 8.804, 9.977], [9.235, 4.966, 9.028], [5.218, 0.289, 9.671], [6.305, 4.276, 6.15], [5.329, 0.082, 6.432], [10.43, 2.612, 10.815], [7.97, 1.132, 6.704], [10.423, 5.112, 7.936], [2.789, 8.97, 11.066], [0.255, 6.105, 15.089], [6.922, 3.776, 19.146], [5.738, 6.779, 23.537], [5.315, 5.062, 14.234], [8.84, 5.519, 17.434], [4.248, 6.936, 19.986], [10.468, 0.561, 17.146], [6.177, 2.259, 15.07], [8.501, 1.528, 21.775], [1.781, 8.524, 23.164], [4.367, -0.224, 22.064], [4.645, 1.745, 17.292], [9.614, 3.278, 22.064], [5.924, 8.353, 19.417], [5.779, 5.022, 21.581], [5.242, 9.97, 15.195], [8.592, 1.247, 14.631], [9.572, 6.699, 19.975], [8.18, 6.774, 23.59], [2.928, -0.225, 23.588], [3.252, 5.026, 21.776], [4.602, 10.157, 19.83], [0.487, 6.777, 23.536], [3.824, 3.377, 19.912], [5.738, 3.275, 23.539], [0.53, 8.524, 21.579], [2.929, 3.275, 23.592], [1.78, 5.025, 23.164], [8.18, -0.225, 23.588], [7.033, 8.524, 23.165], [3.892, 0.385, 13.204], [1.781, 1.523, 23.164], [4.947, 7.626, 17.67], [0.529, 5.026, 21.578], [9.696, -0.132, 19.971], [9.566, 8.556, 19.234], [2.627, 8.495, 13.472], [3.251, 1.527, 21.775], [8.503, 8.525, 21.775], [8.5, 5.026, 21.774], [9.251, 6.839, 16.107], [7.623, 8.974, 18.835], [0.406, 2.91, 15.396], [4.257, 7.339, 14.852], [8.179, 3.277, 23.591], [5.779, 1.517, 21.582], [2.09, 7.114, 14.807], [0.528, 1.516, 21.58], [2.8, 7.487, 18.603], [2.325, 7.607, 16.679], [7.031, 1.524, 23.166], [5.568, 6.495, 16.054], [1.175, 9.565, 16.871], [8.418, 5.102, 19.319], [1.77, 4.081, 19.918], [4.272, 1.172, 15.232], [4.366, 3.276, 22.068], [3.573, 1.193, 18.916], [2.929, 6.775, 23.589], [5.779, 8.523, 21.581], [1.168, 8.535, 18.834], [9.617, -0.224, 22.062], [7.032, 5.025, 23.166], [3.251, 8.525, 21.774], [0.488, 3.277, 23.534], [4.366, 6.777, 22.065], [5.739, -0.224, 23.537], [0.488, -0.224, 23.536], [2.2, 5.581, 18.791], [4.63, 9.01, 13.625], [6.858, 6.465, 19.479], [9.617, 6.776, 22.062], [2.95, 1.856, 11.947], [0.629, 8.773, 14.977], [10.077, 1.667, 18.976], [5.437, 4.831, 17.097], [1.703, 2.305, 18.986], [8.575, 2.344, 17.446], [7.403, 6.766, 15.211], [7.396, 5.564, 13.215], [2.334, 0.292, 15.393], [1.58, 9.988, 13.927], [0.392, 4.23, 13.907], [6.547, 2.905, 17.194], [3.603, 2.826, 14.031], [8.19, 3.826, 14.119], [4.306, 6.901, 11.372], [2.731, -0.201, 17.924], [9.778, 8.345, 17.208], [9.962, 3.668, 19.849], [9.647, 1.823, 16.01], [5.214, 5.039, 19.295]]}, "run_times": ["melt and quench of 2 cells with the learned potential PET-MAD, 64 runs (164 atoms): 2,304 to 6,166 s each on 4 vCPUs (AMD EPYC, Intel Xeon).", "r²SCAN relaxation, 128 runs (164 atoms): 111 to 1,505 s each on 16 vCPUs (AMD EPYC, Intel Xeon).", "HSE06 single point, 4 runs (164 atoms): 470 to 1,416 s each on 16 vCPUs (AMD EPYC, Intel Xeon)."]}